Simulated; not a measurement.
{"formula": "Zn8Ga6Al", "space_group": "R-3", "property": "orbital make-up of the electronic states", "method": {"name": "r²SCAN, with Löwdin's projections of the states", "program": "our DFT code", "known_error": "In our tests on 61 crystals, our DFT code and VASP agreed within 0.05 eV on a centre and 1 point on a share nine times in ten, but another choice of orbitals often changes a share by 10 to 60% of itself, and typically moves a centre by 0.1 eV, or by 0.3 for an early metal's d and 0.7 for a metal's p."}, "notes": ["Our DFT code projects the states on free atoms' orbitals, made orthogonal by Löwdin's method, and our own script averages over energy, so counts and shares are approximate.", "A shell's centre is the mean energy of the middle 80% of its filled states, over all its element's atoms, and its marks are the means around their 10% and 90% points. Its count includes its share of the bonds, so a formally empty shell has one too.", "In our tests against measurement (in arXiv:1505.05245 and arXiv:2007.11150), r²SCAN put the d states of Zn and Cd 1.6 to 3.2 eV too high.", "Energies are from the Fermi level, and states are counted down to −17 eV. A shell may have gaps between its marks, so its centre is a mean and needn't be a level. Weight in a distant band can pull a mark far out, and the centre too.", "Densities of states are of both spins, and are converged to about 5%, except beside narrow peaks and in dips. Those at the Fermi level are averaged over about 0.1 eV, so beside a steep edge they take in its tail.", "The rest of the states lies in shells that aren't named, such as most elements' outer s, or in no orbital, as between the atoms. Most metals' empty p shells aren't projected on, so their neighbours' counts and shares take in part of that weight."], "caution": "The crystal's structure or ground state is in some doubt; see the notes after the results.", "structure": {"cell": {"a": 8.493, "c": 12.116}, "sites": [["Zn", "6c", 0, 0, 0.2193], ["Zn", "18f", 0.0366, 0.4222, 0.5758], ["Ga", "18f", 0.0452, 0.2141, 0.411], ["Al", "3a", 0, 0, 0]], "relaxed_in": "r²SCAN", "starting_structure": "a calculated one from the Alexandria database"}, "values": {"filled_shells": {"Zn 3d": {"electrons_per_atom": 10.0, "centre_eV": -7.7, "lower_mark_eV": -8.1, "upper_mark_eV": -7.3}, "Ga 4s": {"electrons_per_atom": 1.3, "centre_eV": -6.03, "lower_mark_eV": -10.4, "upper_mark_eV": -1.4}, "Ga 4p": {"electrons_per_atom": 2.5, "centre_eV": -4.17, "lower_mark_eV": -8.9, "upper_mark_eV": -0.8}, "Al 3p": {"electrons_per_atom": 3.3, "centre_eV": -3.33, "lower_mark_eV": -7.6, "upper_mark_eV": -0.7}}, "states_at_the_fermi_level_per_eV_per_atom": 0.29, "mean_states_per_eV_per_atom_in_ranges_from_the_fermi_level": {"−1.5 to 0 eV": 0.32, "−0.3 to 0 eV": 0.3, "0 to 0.3 eV": 0.29, "0 to 1.5 eV": 0.31}, "shares_at_the_fermi_level_percent": {"Ga 4p": 40, "Ga 4s": 13, "Al 3p": 10, "Zn 3d": 2, "the rest": 36}, "states_at_the_fermi_level_per_eV_per_atom_of_its_element": {"Zn 3d": 0.009, "Ga 4s": 0.092, "Ga 4p": 0.3, "Al 3p": 0.43}}, "ground_state": {"method": "r²SCAN", "program": "our DFT code", "energy_above_hull_meV_per_atom": 130, "magnetic_order": "none"}, "notes_on_the_results": {"notes": ["Within 1.5 eV of the Fermi level the density of states, per eV and atom and averaged over about 0.1 eV, is highest (0.35) at −1.05 eV. Within 1.5 eV of the Fermi level it is lowest (0.28) at +0.85 eV.", "The remaining notes are on the crystal's structure and ground state.", "Started from a learned potential's guess instead, DFT relaxes the crystal into another form, with space group R-3m and 16.62 Å³ per atom, which is 36 meV per atom lower, and which the energy above the hull doesn't count."]}, "run_times": {"this_property": ["Our DFT code, r²SCAN single point with density of states (15 atoms, 6×6×6 k-mesh, 11×11×11 k-mesh for the density of states): 28 s on 16 vCPUs (AMD EPYC)."]}}